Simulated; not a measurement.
{"material": "amorphous Sb₂₂Ge₂₀Se₄₃S₁₅", "nominal_atomic_percent": {"Ge": 20.0, "S": 15.0, "Sb": 22.0, "Se": 43.0}, "how_its_cells_were_made": "A learned potential (a NEP) cooled 6 melts of about 100 atoms (starting temperature 1200 K) at 0.7 K/ps, under 0.3 GPa, and another, PET-MAD, annealed them. VASP, in r²SCAN+rVV10 without spin, then relaxed each glass's atoms and volume at 0 K. The melts were cooled under a load, which was chosen to bring six trial glasses near their measured densities. So fast a quench leaves more disorder than a real glass has, and the composition may really crystallise or unmix.", "cell": "Number 1 of 6. One cell's values scatter about the glass's.", "atoms_in_the_cell": {"Ge": 20, "S": 15, "Sb": 22, "Se": 43}, "structure": {"method": "A learned potential's quench, last relaxed in r²SCAN+rVV10 by our DFT code.", "cubic_cell_side_angstrom": 14.166, "positions_angstrom": {"Ge": [[11.11, 12.21, 6.52], [1.66, 12.55, 6.75], [6.48, 0.83, 6.14], [0.55, 11.57, 11.5], [2.37, 5.03, 8.62], [5.58, 1.04, 13.41], [11.65, 6.68, 13.95], [3.21, 2.38, 0.81], [3.66, 9.43, 9.61], [5.51, 7.36, 12.15], [6.52, 11.49, 8.05], [13.65, 13.38, 3.84], [6.26, 8.09, 5.07], [13.19, 0.5, 10.39], [8.38, 8.24, 13.82], [9.16, 12.26, 0.31], [12.17, 5.99, 9.57], [8.42, 3.02, 3.69], [9.24, 3.26, 9.83], [6.52, 4.46, 1.18]], "S": [[0.1, 10.21, 9.72], [10.34, 11.7, 4.13], [3.69, 11.71, 9.6], [6.17, 8.25, 14.14], [10.19, 5.01, 10.94], [7.98, 8.45, 3.7], [7.75, 2.08, 10.99], [0.07, 5.77, 3.2], [4.54, 0.34, 11.53], [10.96, 7.85, 8.8], [5.18, 13.81, 4.76], [7.94, 11.58, 6.08], [12.17, 12.91, 9.47], [2.55, 0.45, 7.41], [9.06, 8.72, 11.79]], "Sb": [[10.32, 0.21, 2.9], [5.56, 3.41, 8.9], [11.91, 9.7, 10.72], [4.67, 12.03, 11.84], [8.55, 6.82, 10.14], [7.59, 10.88, 3.67], [8.33, 1.13, 13.27], [13.32, 7.94, 6.18], [0.05, 0.21, 14.03], [9.82, 13.56, 8.78], [11.31, 5.25, 4.12], [0.9, 5.61, 0.9], [4.3, 5.87, 2.21], [9.43, 9.62, 6.93], [0.55, 8.48, 0.42], [12.6, 10.93, 3.29], [13.6, 3.02, 9.53], [4.23, 11.33, 6.46], [1.46, 7.36, 4.39], [3.17, 1.15, 5.2], [13.86, 3.02, 6.59], [1.77, 8.26, 11.14]], "Se": [[1.17, 13.75, 10.88], [12.93, 11.13, 12.9], [5.85, 9.09, 10.54], [7.04, 8.25, 7.3], [8.51, 12.85, 12.29], [12.72, 7.27, 11.81], [1.3, 2.45, 13.6], [4.6, 5.79, 8.52], [3.33, 9.0, 7.32], [12.25, 8.44, 1.16], [1.85, 4.44, 6.36], [8.71, 1.29, 5.39], [4.19, 0.21, 1.05], [3.34, 6.53, 12.43], [12.3, 1.21, 12.53], [9.38, 6.2, 0.35], [0.96, 6.9, 8.98], [7.92, 13.69, 1.79], [10.09, 2.74, 2.04], [8.75, 5.17, 4.6], [2.98, 3.66, 2.81], [2.46, 11.0, 12.89], [9.22, 10.86, 9.21], [10.87, 2.08, 8.67], [6.31, 2.63, 2.8], [13.55, 1.1, 2.35], [1.83, 12.96, 4.23], [6.87, 5.51, 11.74], [2.08, 3.24, 10.07], [12.1, 4.95, 6.63], [4.91, 10.01, 4.26], [11.32, 13.05, 0.85], [5.23, 6.0, 4.7], [9.22, 10.0, 1.07], [6.61, 14.03, 8.27], [7.89, 4.32, 8.17], [13.53, 10.53, 5.7], [1.36, 9.39, 2.68], [11.28, 7.82, 4.59], [5.26, 2.89, 6.28], [12.53, 14.14, 5.82], [12.78, 4.64, 0.11], [4.9, 3.42, 13.58]]}}, "density": {"method": "The volume that VASP's r²SCAN+rVV10 gave after the learned potential's quench.", "known_error": "It was about 4% under the measured density in 32 chalcogenide glasses and films.", "g_per_cm3": 4.68}, "thermal_conductivity": {"method": "Calculated by the harmonic theory of Allen and Feldman, in r²SCAN+rVV10 without spin, by our plane-wave PAW DFT code. That relaxed the cell's atoms again at its volume, to 0.003 eV/Å, and found its force constants by perturbation theory, at 300 eV and Γ. They were interpolated to 4×4×4 wavevectors, with the long-ranged forces of the Born charges. A mode's diffusivity sums its couplings to the others by the heat flux, and we gave that sum's delta function a Gaussian's standard deviation of 0.41 meV, which is four spacings of the lower half of the modes. The modes have Bose–Einstein statistics, and the structure is frozen at every temperature. Anharmonicity, the long free paths of sound waves, any electrons' heat and a film's interfaces are left out.", "known_error": "It usually reads low, and it failed its check on changes. For about 35 chalcogenide glasses and films at room temperature, it gave a median of about 0.75 of the measured value, and 0.6 to 1.15 for eight in ten. Most bulk selenides read about 0.7, as did Ge₂Sb₂Te₅, the best-measured film, while one laboratory's films and two Te-rich glasses mostly read high. It followed the changes among bulk Ge–Ga–Se glasses, but among like tellurides it did worse than assuming none. Other temperatures are unchecked, and many such glasses soften or crystallise below 600 K.", "at_300_k_w_per_m_k": 0.17, "along_x_y_and_z_at_300_k_w_per_m_k": [0.192, 0.178, 0.14], "by_temperature_w_per_m_k": {"100 K": 0.151, "150 K": 0.162, "200 K": 0.166, "250 K": 0.168, "300 K": 0.17, "400 K": 0.171, "500 K": 0.172, "600 K": 0.172}}, "dielectric_response": {"method": "Perturbation theory in r²SCAN+rVV10 by our DFT code, on one shifted k-point, with the ions' part from the harmonic modes at Γ. One soft mode can dominate that part in a cell.", "known_error": "These weren't checked against measurements, and defect levels in a quenched cell's gap can inflate them. In 99 chalcogenide cells the electronic constant was a median 6% above that of a method in VASP, and the static one 9%. In this cell, the program warned that the k-points may be too few for this response.", "electronic_dielectric_constant": 9.75, "static_dielectric_constant": 24.3, "mean_born_charges_e": {"Ge": 2.54, "S": -2.23, "Sb": 2.73, "Se": -1.8}}, "run_times": ["r²SCAN+rVV10 relaxation, perturbation theory with a field and Allen–Feldman sums in our DFT code (100 atoms): 922 s on 16 vCPUs (AMD EPYC)."]}